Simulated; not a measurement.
{"formula": "Ni2Pd5", "space_group": "I4/mmm", "property": "relaxed structure and formation energy", "method": {"name": "r²SCAN", "program": "dft", "known_error": "On magnetic metals in our tests, it missed measured formation enthalpies by 0.08 eV per atom and volumes by 2% on average. Its competing phases and elements may have used one too. Put on one zero, their energies agreed within 0.13 meV per atom in nine of ten, but about one magnetic run in fifty ended in another state."}, "notes": ["A learned potential took the relaxation's first steps, and DFT finished it. No distortion of lower symmetry was looked for, except any that an order of spins or orbitals brings, so the crystal may be unstable against one.", "The hull is built from a list of measured and predicted phases of these elements, in the same method. Most of those were relaxed by a learned potential and then loosely by DFT, which in a few left the potential's cell as it was.", "In our tests the cohesive energies of 22 transition metals missed by 0.4 eV per atom on average, and a compound carries its elements' errors in proportion.", "The states at the Fermi level are averaged over about 0.1 eV.", "A label such as Pd1 counts that element's sites, in the structure's order.", "The formation energy is relative to ferromagnetic fcc Ni and fcc Pd (ferromagnetic in r²SCAN, unlike the real metal; the moments lower it by about 10 meV per atom).", "r²SCAN can give a metal moments that are too large, or that the real one lacks, and can choose the wrong order."], "values": {"formation_energy_eV_per_atom": 0.005, "energy_above_hull_meV_per_atom": 27, "cohesive_energy_eV_per_atom": 4.25, "band_gap_eV": 0.0, "states_at_fermi_level_per_eV_per_atom": 1.09, "unenhanced_sommerfeld_coefficient_mJ_per_K2_per_mol_of_atoms": 2.56, "density_g_per_cm3": 11.21, "volume_Å3_per_atom": 13.75, "magnetic_order": "ferromagnetic", "kind_of_order_is_decided_in_this_method": true, "net_moment_μB_per_formula_unit": 3.22, "dimensions_of_bonding": 3, "is_polar": false, "nearest_neighbours_Å": {"Ni–Ni": 2.39, "Ni–Pd": 2.6, "Pd–Pd": 2.73}, "neighbours": {"Ni": "8 Ni (4 at 2.39 and 4 at 2.73 Å) and 4 Pd at 2.60 Å [cuboctahedron]", "Pd1": "12 Pd (4 at 2.73 and 8 at 2.78 Å) [cuboctahedron]", "Pd2": "4 Ni at 2.60 Å and 8 Pd (4 at 2.73 and 4 at 2.79 Å)", "Pd3": "12 Pd (4 at 2.73, 4 at 2.78 and 4 at 2.79 Å) [cuboctahedron]"}, "lowest_mixture_of_other_formulas": [{"formula": "NiPd3", "space_group": "P4/mmm", "share_of_atoms": 0.952, "formation_energy_eV_per_atom": -0.023, "structure_is_by_analogy": true}, {"formula": "Ni", "share_of_atoms": 0.048}], "energy_above_that_mixture_meV_per_atom": 27}, "structure": {"cell": {"a": 2.728, "c": 25.859}, "sites": [["Ni", "4e", 0, 0, 0.2774], ["Pd", "2a", 0, 0, 0], ["Pd", "4e", 0, 0, 0.1554], ["Pd", "4e", 0, 0, 0.4228]], "relaxed_in": "r²SCAN", "before_relaxation": {"source": "a calculated one from the Alexandria database", "space_group": "I4/mmm", "cell": {"a": 2.748, "c": 26.358}, "sites": [["Ni", "4e", 0, 0, 0.278], ["Pd", "2a", 0, 0, 0], ["Pd", "4e", 0, 0, 0.1548], ["Pd", "4e", 0, 0, 0.4229]]}}, "notes_on_the_results": {"notes": ["Another structure of this formula, one from our own calculations in space group I4/mmm too but with its atoms arranged differently, lies 25 meV per atom below the crystal. That structure has a formation energy of −0.020 eV per atom and 13.8 Å³ per atom, and is listed with 7 atoms in its primitive cell. On its own mesh of k-points, that structure's gap is zero in r²SCAN.", "The relaxed crystal is itself among the listed phases, one from Alexandria."]}, "run_times": {"relaxation_and_ground_state": ["The learned potential PET-OMat, first guess at the structure, which DFT may not use (7 atoms): 14 s on 4 vCPUs (AMD EPYC).", "r²SCAN single point, 11 runs: from 6 s (7 atoms, 324 k-points, light settings) to 2.9 min (14 atoms, 448 k-points, spin-polarised) on 4 vCPUs, summing to 7.1 min.", "r²SCAN single point (14 atoms, 450 k-points, spin-polarised): 35 s on 16 vCPUs (AMD EPYC).", "r²SCAN relaxation, 2 runs (spin-polarised, 5 steps): 17 s (7 atoms, 400 k-points) and 64 s (14 atoms, 196 k-points) on 4 vCPUs (AMD EPYC).", "r²SCAN relaxation (14 atoms, 450 k-points, spin-polarised, 5 steps): 55 s on 16 vCPUs (AMD EPYC).", "r²SCAN single point, 8 runs (spin-polarised, light settings): from 49 s (14 atoms, 200 k-points) to 3.1 min (7 atoms, 324 k-points) on 4 vCPUs, summing to 12 min.", "r²SCAN single point (14 atoms, 162 k-points, spin-polarised, light settings): 2.9 min on 16 vCPUs (AMD EPYC).", "r²SCAN relaxation, 3 runs (14 atoms, spin-polarised): from 6.0 min (448 k-points, 6 steps) to 9.5 min (448 k-points, 5 steps) on 4 vCPUs, summing to 24 min.", "r²SCAN single point with band energies (7 atoms, 900 k-points, bands at 229 k-points, spin-polarised): 98 s on 4 vCPUs (Intel Xeon Platinum 8259CL).", "Together these used 4.3 vCPU-hours."]}}